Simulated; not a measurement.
{"formula": "TlBa2ReN4", "space_group": "P2_1/m", "property": "electric field gradients and quadrupole couplings", "method": {"name": "r²SCAN", "program": "dft", "known_error": "In our tests on 74 crystals, 83 quadrupole couplings of various elements lay typically 10% from the measured ones, and within 25% four times in five, though small ones can be far off."}, "notes": ["The gradients are for atoms at rest. Vzz is the tensor's principal value of largest size. A coupling is the size of eQVzz/h, for the isotope's tabulated quadrupole moment Q (Stone, IAEA, INDC(NDS)-0833, 2021). A site's number counts its element's sites in the structure's order. The gradients are calculated with harder PAW data than usual, which can change the gradients at elements other than Re by about a tenth.", "Spin–orbit coupling is left out, which can move the gradients at and beside Tl and Re. In our tests it moved some heavy elements' by next to nothing, and Bi's in Bi₂Se₃ by over half.", "The remaining notes are on the crystal's structure and ground state.", "The gap in r²SCAN is typically 20 to 30% too narrow, by our tests."], "structure": {"cell": {"a": 6.206, "b": 6.122, "c": 8.515, "beta": 96.51}, "sites": [["Tl", "2e", 0.2436, 0.25, 0.2205], ["Ba", "2e", 0.7281, 0.25, 0.0087], ["Ba", "2e", 0.7466, 0.25, 0.5118], ["Re", "2e", 0.2741, 0.25, 0.7124], ["N", "2e", 0.0274, 0.25, 0.8027], ["N", "2e", 0.1959, 0.25, 0.4994], ["N", "4f", 0.4387, 0.0097, 0.7682]], "relaxed_in": "r²SCAN", "starting_structure": "a calculated one from the Open Quantum Materials Database"}, "values": {"sites": {"Tl": {"Vzz_1e21_V_per_m2": -18.9, "asymmetry": 0.71}, "Ba1": {"Vzz_1e21_V_per_m2": -18.4, "asymmetry": 0.06, "isotope": "137Ba", "quadrupole_coupling_size_MHz": 105, "highest_NQR_line_MHz": 52.5}, "Ba2": {"Vzz_1e21_V_per_m2": -8.57, "asymmetry": 0.17, "isotope": "137Ba", "quadrupole_coupling_size_MHz": 48.9, "highest_NQR_line_MHz": 24.6}, "Re": {"Vzz_1e21_V_per_m2": -10.1, "asymmetry": 0.29, "Vzz_axis": "at 35° to its shortest bond (to N)", "isotope": "187Re", "quadrupole_coupling_size_MHz": 475, "highest_NQR_line_MHz": 140}, "N1": {"Vzz_1e21_V_per_m2": -2.36, "asymmetry": 0.25, "isotope": "14N", "quadrupole_coupling_size_MHz": 1.17, "highest_NQR_line_MHz": 0.949}, "N2": {"Vzz_1e21_V_per_m2": -0.96, "asymmetry": 0.04, "isotope": "14N", "quadrupole_coupling_size_MHz": 0.474, "highest_NQR_line_MHz": 0.36}, "N3": {"Vzz_1e21_V_per_m2": -1.69, "asymmetry": 0.18, "isotope": "14N", "quadrupole_coupling_size_MHz": 0.836, "highest_NQR_line_MHz": 0.666}}}, "ground_state": {"method": "r²SCAN", "program": "dft", "energy_above_hull_meV_per_atom": 0, "magnetic_order": "none"}, "notes_on_the_results": {"notes": ["By Löwdin's projections, Re's d orbitals hold 5.08 electrons, and dxy + dx²−y² − (dxz + dyz)/2 − dz² is −0.02, with z along the axis of Vzz. These counts move charge from anions to cations, so they compare only between sites with like neighbours, and to about 0.03 electron. A positive imbalance makes Vzz more positive, but uneven p orbitals, which aren't counted, often outweigh it."]}, "run_times": {"this_property": ["r²SCAN single point with electric field gradients (16 atoms, 120 k-points, 800 eV cutoff): 32 s on 16 vCPUs (Intel Xeon).", "r²SCAN single point (16 atoms, 120 k-points): 14 s on 16 vCPUs (Intel Xeon).", "Together these used 12 vCPU-minutes."]}}